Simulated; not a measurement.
{"formula": "TlTiO(PO4)", "space_group": "Pnna", "property": "band gap", "method": {"name": "HSE06, without phonons or spin–orbit coupling, but for the values that name the coupling", "program": "dft", "known_error": "In our tests on 25 oxides of early transition metals to which it gave 2 to 4 eV, HSE06 missed the measured gap, mostly an edge of absorption, by 0.4 eV on average, and was usually too wide."}, "notes": ["The change that spin–orbit coupling makes to the gap is from HSE06 made self-consistent with it."], "structure": {"cell": {"a": 12.954, "b": 10.52, "c": 6.503}, "sites": [["Tl", "8e", 0.1449, 0.1437, 0.4535], ["Ti", "4a", 0, 0, 0], ["Ti", "4d", 0.8806, 0.25, 0.25], ["P", "4c", 0.25, 0, 0.9172], ["P", "4d", 0.4311, 0.25, 0.25], ["O", "8e", 0.0034, 0.1357, 0.7914], ["O", "8e", 0.0275, 0.6231, 0.7041], ["O", "8e", 0.1352, 0.7213, 0.0599], ["O", "8e", 0.1531, 0.0183, 0.0525], ["O", "8e", 0.2371, 0.6187, 0.7185]], "relaxed_in": "r²SCAN", "starting_structure": "a calculated one from the Materials Project"}, "values": {"band_gap_eV": 3.58, "gap_type": "direct", "valence_top_at": "Γ", "conduction_bottom_at": "Γ", "least_direct_gap_eV": 3.58, "band_gap_with_spin_orbit_eV": 3.56, "least_direct_gap_with_spin_orbit_eV": 3.56}, "ground_state": {"method": "r²SCAN", "program": "dft", "energy_above_hull_meV_per_atom": 0, "band_gap_eV": 2.68, "band_gap_with_spin_orbit_eV": 2.67, "magnetic_order": "none"}, "run_times": {"this_property": ["HSE06 single point with band energies (64 atoms, 8 k-points, bands at 5 k-points): 66 s on 32 vCPUs (Intel Xeon).", "HSE06 single point (64 atoms, 4 k-points): 25 s on 16 vCPUs (Intel Xeon).", "HSE06+SOC single point (64 atoms, 4 k-points): 4.0 min on 32 vCPUs (Intel Xeon).", "Together these used 2.8 vCPU-hours."]}}